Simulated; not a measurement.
{"material": "amorphous Nb₀.₉La₀.₁O₂.₄ on GaN", "family": "amorphous insulators on GaN and silicon carbide", "design": {"channel": "GaN", "host": "Nb", "guest": "La", "share": 0.1, "nitrogen": 0}, "what": "one periodic stack of amorphous Nb₀.₉La₀.₁O₂.₄ and GaN(0001), with two interfaces", "formula": "Ga120La3Nb27H18N120O81", "method": "Quenched from the melt with the learned potential PET-MAD, and partly relaxed in r²SCAN with the channel's inner planes held. The barriers use this stack's line-up, HSE06 edges for the channel, and dielectric-dependent PBE0 edges for the vibrating glass. The channel is two mirrored halves, whose backs are capped with hydrogen and face each other across a gap.", "check_against_measurements": {"summary": "Barriers for holes were compared with 18 photoemission values from three groups, mostly of simple oxides on GaN. A change of insulator within one group's values was 0.63 eV off, against 1.03 eV for predicting no change, but among the metal oxides alone it was hardly better than predicting no change. Barriers for electrons failed the same check (1.6 eV off, no better than no change), and oxynitrides, the interface's own dipole and the other properties are unchecked.", "properties": {"barrier for holes": {"bar": "missed, with an error in a change of 0.63 eV, where 0.5 was allowed and predicting no change gives 1.03", "least_change_taken_as_resolved": "0.65 eV"}}, "failed": {"barrier for electrons": "an error in a change of 1.63 eV, against a bar of 0.50 and 1.60 for predicting no change"}}, "known_limit": "Against 12 measured cases on GaN and SiC, ten of this method's conduction edges were within about 0.8 eV, as often high as low. MgO's was about 3 eV too low, and that of an oxide of Al and Ti 1.5 eV too high. So a change in the barrier for electrons between insulators was no better than predicting none.", "caveats": ["By our own rule, a cell is partly crystallised if its cations' strongest Bragg peak is over half a perfect crystal's. Glassy ones have 0.15 to 0.4 of it, and some lie between.", "The hybrid's gaps of these glasses can miss those of real films by about 2 eV either way. Silica's is 9.9 eV against a measured 8.9 (Afanas'ev and Stesmans, 2000), and MgO's barriers on GaN are 2.3 eV for holes and 0.1 for electrons, against a measured 1.2 and 2.8 (Supardan and colleagues, 2019)."], "quench_ps": 13.8, "partly_crystallised": false, "strongest_bragg_peak_of_the_cations": 0.337, "barriers_ev": {"electrons": 1.648, "holes": 0.481}, "r2scan_gap_at_one_k_point_ev": 1.84, "largest_force_left_ev_angstrom": 0.064, "structure_from_learned_potential": {"lattice_angstrom": [[9.567, 5.524, 0.0], [-9.567, 5.524, 0.0], [0.0, 0.0, 49.326]], "sites_fractional": [["Ga", 0.0024, 0.5076, 0.5695], ["Ga", 0.1661, 0.8394, 0.5673], ["Ga", 0.9951, 0.002, 0.5674], ["Ga", 0.179, 0.3327, 0.5681], ["Ga", 0.3324, 0.6738, 0.5671], ["Ga", 0.3273, 0.1791, 0.566], ["Ga", 0.5032, 0.5085, 0.5693], ["Ga", 0.6657, 0.8376, 0.569], ["Ga", 0.5004, 0.0043, 0.5694], ["Ga", 0.6573, 0.3333, 0.5706], ["Ga", 0.8311, 0.6682, 0.5662], ["Ga", 0.835, 0.1694, 0.569], ["N", 0.165, 0.6727, 0.5547], ["N", 0.3346, 0.0104, 0.5569], ["N", 0.157, 0.163, 0.5531], ["N", 0.3356, 0.5062, 0.5563], ["N", 0.5005, 0.8393, 0.5557], ["N", 0.4996, 0.3408, 0.5548], ["N", 0.666, 0.6715, 0.5552], ["N", 0.8302, 0.0023, 0.5552], ["N", 0.6678, 0.1722, 0.5572], ["N", 0.829, 0.4972, 0.5572], ["N", 0.9979, 0.8361, 0.5547], ["N", 0.0079, 0.339, 0.5584], ["Ga", 0.1661, 0.6671, 0.5156], ["Ga", 0.3339, 0.0012, 0.5163], ["Ga", 0.165, 0.1658, 0.5145], ["Ga", 0.3341, 0.5007, 0.5161], ["Ga", 0.5007, 0.8344, 0.5161], ["Ga", 0.501, 0.3351, 0.5158], ["Ga", 0.6661, 0.6673, 0.5158], ["Ga", 0.8327, 0.9999, 0.516], ["Ga", 0.6668, 0.1677, 0.5168], ["Ga", 0.8325, 0.4988, 0.5166], ["Ga", 1.0, 0.8341, 0.5155], ["Ga", 0.0012, 0.3341, 0.517], ["N", 0.0, 0.5, 0.5032], ["N", 0.1667, 0.8333, 0.5032], ["N", 0.0, 0.0, 0.5032], ["N", 0.1667, 0.3333, 0.5032], ["N", 0.3333, 0.6667, 0.5032], ["N", 0.3333, 0.1667, 0.5032], ["N", 0.5, 0.5, 0.5032], ["N", 0.6667, 0.8333, 0.5032], ["N", 0.5, 0.0, 0.5032], ["N", 0.6667, 0.3333, 0.5032], ["N", 0.8333, 0.6667, 0.5032], ["N", 0.8333, 0.1667, 0.5032], ["Ga", 0.0, 0.5, 0.4635], ["Ga", 0.1667, 0.8333, 0.4635], ["Ga", 0.0, 0.0, 0.4635], ["Ga", 0.1667, 0.3333, 0.4635], ["Ga", 0.3333, 0.6667, 0.4635], ["Ga", 0.3333, 0.1667, 0.4635], ["Ga", 0.5, 0.5, 0.4635], ["Ga", 0.6667, 0.8333, 0.4635], ["Ga", 0.5, 0.0, 0.4635], ["Ga", 0.6667, 0.3333, 0.4635], ["Ga", 0.8333, 0.6667, 0.4635], ["Ga", 0.8333, 0.1667, 0.4635], ["N", 0.1667, 0.6667, 0.4505], ["N", 0.3333, 1.0, 0.4505], ["N", 0.1667, 0.1667, 0.4505], ["N", 0.3333, 0.5, 0.4505], ["N", 0.5, 0.8333, 0.4505], ["N", 0.5, 0.3333, 0.4505], ["N", 0.6667, 0.6667, 0.4505], ["N", 0.8333, 1.0, 0.4505], ["N", 0.6667, 0.1667, 0.4505], ["N", 0.8333, 0.5, 0.4505], ["N", 0.0, 0.8333, 0.4505], ["N", 1.0, 0.3333, 0.4505], ["Ga", 0.1667, 0.6667, 0.4109], ["Ga", 0.3333, 1.0, 0.4109], ["Ga", 0.1667, 0.1667, 0.4109], ["Ga", 0.3333, 0.5, 0.4109], ["Ga", 0.5, 0.8333, 0.4109], ["Ga", 0.5, 0.3333, 0.4109], ["Ga", 0.6667, 0.6667, 0.4109], ["Ga", 0.8333, 1.0, 0.4109], ["Ga", 0.6667, 0.1667, 0.4109], ["Ga", 0.8333, 0.5, 0.4109], ["Ga", 0.0, 0.8333, 0.4109], ["Ga", 1.0, 0.3333, 0.4109], ["N", 0.0, 0.5, 0.3979], ["N", 0.1667, 0.8333, 0.3979], ["N", 0.0, 0.0, 0.3979], ["N", 0.1667, 0.3333, 0.3979], ["N", 0.3333, 0.6667, 0.3979], ["N", 0.3333, 0.1667, 0.3979], ["N", 0.5, 0.5, 0.3979], ["N", 0.6667, 0.8333, 0.3979], ["N", 0.5, 0.0, 0.3979], ["N", 0.6667, 0.3333, 0.3979], ["N", 0.8333, 0.6667, 0.3979], ["N", 0.8333, 0.1667, 0.3979], ["Ga", 0.0, 0.5, 0.3582], ["Ga", 0.1667, 0.8333, 0.3582], ["Ga", 0.0, 0.0, 0.3582], ["Ga", 0.1667, 0.3333, 0.3582], ["Ga", 0.3333, 0.6667, 0.3582], ["Ga", 0.3333, 0.1667, 0.3582], ["Ga", 0.5, 0.5, 0.3582], ["Ga", 0.6667, 0.8333, 0.3582], ["Ga", 0.5, 0.0, 0.3582], ["Ga", 0.6667, 0.3333, 0.3582], ["Ga", 0.8333, 0.6667, 0.3582], ["Ga", 0.8333, 0.1667, 0.3582], ["N", 0.1667, 0.6667, 0.3452], ["N", 0.3333, 1.0, 0.3452], ["N", 0.1667, 0.1667, 0.3452], ["N", 0.3333, 0.5, 0.3452], ["N", 0.5, 0.8333, 0.3452], ["N", 0.5, 0.3333, 0.3452], ["N", 0.6667, 0.6667, 0.3452], ["N", 0.8333, 1.0, 0.3452], ["N", 0.6667, 0.1667, 0.3452], ["N", 0.8333, 0.5, 0.3452], ["N", 0.0, 0.8333, 0.3452], ["N", 1.0, 0.3333, 0.3452], ["H", 0.3333, 1.0, 0.3245], ["H", 0.1667, 0.1667, 0.3245], ["H", 0.3333, 0.5, 0.3245], ["H", 0.5, 0.8333, 0.3245], ["H", 0.6667, 0.6667, 0.3245], ["H", 0.6667, 0.1667, 0.3245], ["H", 0.8333, 0.5, 0.3245], ["H", 0.0, 0.8333, 0.3245], ["H", 1.0, 0.3333, 0.3245], ["Ga", 0.002, 0.5033, 0.9996], ["Ga", 0.168, 0.8326, 0.0002], ["Ga", 0.0007, 0.9994, 0.9997], ["Ga", 0.1649, 0.3337, 0.0003], ["Ga", 0.3301, 0.6621, 0.9997], ["Ga", 0.3342, 0.1683, 0.0014], ["Ga", 0.4977, 0.493, 0.9977], ["Ga", 0.665, 0.8264, 0.0003], ["Ga", 0.5, 0.9984, 0.0069], ["Ga", 0.6713, 0.3329, 0.9995], ["Ga", 0.8391, 0.6686, 0.999], ["Ga", 0.8356, 0.164, 0.9999], ["N", 0.169, 0.6676, 0.0138], ["N", 0.3341, 0.0007, 0.0134], ["N", 0.166, 0.167, 0.0132], ["N", 0.3349, 0.4975, 0.0128], ["N", 0.4979, 0.83, 0.013], ["N", 0.5053, 0.333, 0.0127], ["N", 0.667, 0.6594, 0.0121], ["N", 0.8305, 0.9949, 0.0127], ["N", 0.6686, 0.1645, 0.0131], ["N", 0.8344, 0.5, 0.0127], ["N", 0.0032, 0.8363, 0.0132], ["N", 0.9974, 0.3338, 0.0132], ["Ga", 0.1669, 0.6665, 0.0527], ["Ga", 0.3316, 0.9999, 0.0535], ["Ga", 0.1659, 0.1668, 0.0527], ["Ga", 0.334, 0.4992, 0.0523], ["Ga", 0.4995, 0.8308, 0.0533], ["Ga", 0.5015, 0.3346, 0.0523], ["Ga", 0.6668, 0.6645, 0.0519], ["Ga", 0.8331, 0.9992, 0.0524], ["Ga", 0.669, 0.1685, 0.0533], ["Ga", 0.8341, 0.5007, 0.0522], ["Ga", 0.0, 0.8337, 0.0525], ["Ga", 0.0001, 0.3341, 0.0525], ["N", 0.0, 0.5, 0.0656], ["N", 0.1667, 0.8333, 0.0656], ["N", 0.0, 0.0, 0.0656], ["N", 0.1667, 0.3333, 0.0656], ["N", 0.3333, 0.6667, 0.0656], ["N", 0.3333, 0.1667, 0.0656], ["N", 0.5, 0.5, 0.0656], ["N", 0.6667, 0.8333, 0.0656], ["N", 0.5, 0.0, 0.0656], ["N", 0.6667, 0.3333, 0.0656], ["N", 0.8333, 0.6667, 0.0656], ["N", 0.8333, 0.1667, 0.0656], ["Ga", 0.0, 0.5, 0.1053], ["Ga", 0.1667, 0.8333, 0.1053], ["Ga", 0.0, 0.0, 0.1053], ["Ga", 0.1667, 0.3333, 0.1053], ["Ga", 0.3333, 0.6667, 0.1053], ["Ga", 0.3333, 0.1667, 0.1053], ["Ga", 0.5, 0.5, 0.1053], ["Ga", 0.6667, 0.8333, 0.1053], ["Ga", 0.5, 0.0, 0.1053], ["Ga", 0.6667, 0.3333, 0.1053], ["Ga", 0.8333, 0.6667, 0.1053], ["Ga", 0.8333, 0.1667, 0.1053], ["N", 0.1667, 0.6667, 0.1183], ["N", 0.3333, 1.0, 0.1183], ["N", 0.1667, 0.1667, 0.1183], ["N", 0.3333, 0.5, 0.1183], ["N", 0.5, 0.8333, 0.1183], ["N", 0.5, 0.3333, 0.1183], ["N", 0.6667, 0.6667, 0.1183], ["N", 0.8333, 1.0, 0.1183], ["N", 0.6667, 0.1667, 0.1183], ["N", 0.8333, 0.5, 0.1183], ["N", 0.0, 0.8333, 0.1183], ["N", 1.0, 0.3333, 0.1183], ["Ga", 0.1667, 0.6667, 0.158], ["Ga", 0.3333, 1.0, 0.158], ["Ga", 0.1667, 0.1667, 0.158], ["Ga", 0.3333, 0.5, 0.158], ["Ga", 0.5, 0.8333, 0.158], ["Ga", 0.5, 0.3333, 0.158], ["Ga", 0.6667, 0.6667, 0.158], ["Ga", 0.8333, 1.0, 0.158], ["Ga", 0.6667, 0.1667, 0.158], ["Ga", 0.8333, 0.5, 0.158], ["Ga", 0.0, 0.8333, 0.158], ["Ga", 1.0, 0.3333, 0.158], ["N", 0.0, 0.5, 0.1709], ["N", 0.1667, 0.8333, 0.1709], ["N", 0.0, 0.0, 0.1709], ["N", 0.1667, 0.3333, 0.1709], ["N", 0.3333, 0.6667, 0.1709], ["N", 0.3333, 0.1667, 0.1709], ["N", 0.5, 0.5, 0.1709], ["N", 0.6667, 0.8333, 0.1709], ["N", 0.5, 0.0, 0.1709], ["N", 0.6667, 0.3333, 0.1709], ["N", 0.8333, 0.6667, 0.1709], ["N", 0.8333, 0.1667, 0.1709], ["Ga", 0.0, 0.5, 0.2106], ["Ga", 0.1667, 0.8333, 0.2106], ["Ga", 0.0, 0.0, 0.2106], ["Ga", 0.1667, 0.3333, 0.2106], ["Ga", 0.3333, 0.6667, 0.2106], ["Ga", 0.3333, 0.1667, 0.2106], ["Ga", 0.5, 0.5, 0.2106], ["Ga", 0.6667, 0.8333, 0.2106], ["Ga", 0.5, 0.0, 0.2106], ["Ga", 0.6667, 0.3333, 0.2106], ["Ga", 0.8333, 0.6667, 0.2106], ["Ga", 0.8333, 0.1667, 0.2106], ["N", 0.1667, 0.6667, 0.2236], ["N", 0.3333, 1.0, 0.2236], ["N", 0.1667, 0.1667, 0.2236], ["N", 0.3333, 0.5, 0.2236], ["N", 0.5, 0.8333, 0.2236], ["N", 0.5, 0.3333, 0.2236], ["N", 0.6667, 0.6667, 0.2236], ["N", 0.8333, 1.0, 0.2236], ["N", 0.6667, 0.1667, 0.2236], ["N", 0.8333, 0.5, 0.2236], ["N", 0.0, 0.8333, 0.2236], ["N", 1.0, 0.3333, 0.2236], ["H", 0.3333, 1.0, 0.2443], ["H", 0.1667, 0.1667, 0.2443], ["H", 0.3333, 0.5, 0.2443], ["H", 0.5, 0.8333, 0.2443], ["H", 0.6667, 0.6667, 0.2443], ["H", 0.6667, 0.1667, 0.2443], ["H", 0.8333, 0.5, 0.2443], ["H", 0.0, 0.8333, 0.2443], ["H", 1.0, 0.3333, 0.2443], ["O", 0.2835, 0.8082, 0.6489], ["Nb", 0.5039, 0.6491, 0.9386], ["O", 0.6166, 0.7732, 0.9652], ["O", 0.8505, 0.2968, 0.7834], ["O", 0.6248, 0.9186, 0.8681], ["Nb", 0.8742, 0.5793, 0.6719], ["O", 0.4013, 0.9176, 0.8027], ["O", 0.3743, 0.135, 0.9162], ["Nb", 0.7733, 0.2692, 0.9335], ["O", 0.9412, 0.0644, 0.7745], ["O", 0.9127, 0.9974, 0.8553], ["O", 0.0098, 0.7574, 0.6536], ["Nb", 0.4036, 0.993, 0.6383], ["O", 0.2971, 0.2879, 0.5958], ["Nb", 0.6751, 0.2549, 0.8612], ["O", 0.1439, 0.6397, 0.9189], ["O", 0.9092, 0.775, 0.7521], ["La", 0.3653, 0.1038, 0.8159], ["Nb", 0.999, 0.1628, 0.941], ["O", 0.9075, 0.278, 0.6909], ["O", 0.8414, 0.1494, 0.6057], ["O", 0.5319, 0.5306, 0.6075], ["O", 0.8343, 0.2336, 0.8679], ["Nb", 0.8621, 0.0568, 0.6352], ["O", 0.4576, 0.5728, 0.8563], ["O", 0.5912, 0.3149, 0.6067], ["Nb", 0.7165, 0.5448, 0.8949], ["O", 0.4661, 0.4631, 0.9598], ["O", 0.4414, 0.3795, 0.6564], ["O", 0.2147, 0.4178, 0.693], ["O", 0.1337, 0.3347, 0.9633], ["Nb", 0.0769, 0.3748, 0.6704], ["O", 0.3765, 0.5039, 0.7424], ["Nb", 0.0332, 0.7148, 0.9398], ["O", 0.6987, 0.3145, 0.963], ["O", 0.476, 0.3894, 0.8984], ["Nb", 0.7122, 0.2039, 0.6841], ["O", 0.3968, 0.3068, 0.8388], ["O", 0.7445, 0.0684, 0.66], ["O", 0.9771, 0.3437, 0.925], ["Nb", 0.5371, 0.9443, 0.8955], ["O", 0.3315, 0.1124, 0.6311], ["La", 0.4726, 0.5309, 0.6963], ["O", 0.5016, 0.7874, 0.9168], ["Nb", 0.8595, 0.1431, 0.7973], ["O", 0.6679, 0.8327, 0.6063], ["O", 0.8817, 0.6009, 0.9129], ["O", 0.4931, 0.9968, 0.6069], ["Nb", 0.6902, 0.2493, 0.7591], ["O", 0.0281, 0.5404, 0.9631], ["O", 0.1866, 0.2189, 0.9233], ["O", 0.3425, 0.1868, 0.9651], ["O", 0.0195, 0.5495, 0.6061], ["O", 0.6702, 0.0618, 0.7669], ["O", 0.8885, 0.6928, 0.963], ["Nb", 0.5191, 0.6465, 0.7593], ["O", 0.0033, 0.0088, 0.6056], ["O", 0.5189, 0.1038, 0.8772], ["Nb", 0.5358, 0.897, 0.7872], ["O", 0.0983, 0.868, 0.9129], ["O", 0.8966, 0.6352, 0.7055], ["O", 0.7062, 0.9877, 0.8134], ["O", 0.6401, 0.7058, 0.7293], ["O", 0.7473, 0.3722, 0.6698], ["Nb", 0.7492, 0.586, 0.7409], ["Nb", 0.1645, 0.5099, 0.9376], ["O", 0.9781, 0.222, 0.8256], ["O", 0.1647, 0.2967, 0.869], ["O", 0.6353, 0.6269, 0.9198], ["O", 0.655, 0.0835, 0.9223], ["O", 0.8414, 0.8726, 0.6443], ["O", 0.2369, 0.024, 0.8599], ["O", 0.3375, 0.8602, 0.8903], ["Nb", 0.1735, 0.6255, 0.6296], ["O", 0.4689, 0.7944, 0.7547], ["La", 0.6885, 0.7805, 0.8402], ["O", 0.0322, 0.532, 0.664], ["Nb", 0.9672, 0.1665, 0.867], ["O", 0.5332, 0.221, 0.7735], ["O", 0.193, 0.4725, 0.6379], ["Nb", 0.6489, 0.693, 0.6326], ["O", 0.714, 0.3398, 0.9068], ["O", 0.1588, 0.9879, 0.7893], ["O", 0.1788, 0.8356, 0.9635], ["O", 0.1475, 0.8514, 0.6047], ["Nb", 0.9744, 0.9084, 0.7805], ["Nb", 0.3687, 0.3943, 0.8666], ["O", 0.5292, 0.6901, 0.6565], ["O", 0.8391, 0.6972, 0.604], ["Nb", 0.4369, 0.3166, 0.6233], ["O", 0.5251, 0.0879, 0.6662], ["O", 0.772, 0.6885, 0.8724], ["O", 0.9958, 0.025, 0.9626], ["O", 0.0251, 0.1979, 0.6512], ["O", 0.6591, 0.1913, 0.7195], ["O", 0.3214, 0.6322, 0.9629], ["O", 0.7935, 0.4474, 0.7505], ["O", 0.6348, 0.5628, 0.7708], ["O", 0.6198, 0.2048, 0.8269], ["O", 0.6905, 0.4313, 0.8616], ["Nb", 0.3654, 0.2863, 0.9336], ["Nb", 0.9887, 0.8389, 0.6221], ["O", 0.3158, 0.5023, 0.9202], ["O", 0.5433, 0.7293, 0.7978], ["O", 0.8679, 0.8163, 0.8087], ["O", 0.9305, 0.1008, 0.9061], ["O", 0.844, 0.1603, 0.9624], ["Nb", 0.2647, 0.9805, 0.8934], ["O", 0.3107, 0.6843, 0.6033], ["O", 0.7281, 0.6034, 0.6558], ["O", 0.626, 0.4758, 0.7138]]}, "structure_after_r2scan": {"lattice_angstrom": [[9.567, 5.524, 0.0], [-9.567, 5.524, 0.0], [0.0, 0.0, 49.326]], "sites_fractional": [["Ga", 0.0034, 0.5049, 0.5698], ["Ga", 0.1683, 0.838, 0.5679], ["Ga", 0.9964, 0.9987, 0.5679], ["Ga", 0.1798, 0.3304, 0.5685], ["Ga", 0.3328, 0.6701, 0.5678], ["Ga", 0.3281, 0.1769, 0.5663], ["Ga", 0.5042, 0.5058, 0.5695], ["Ga", 0.6684, 0.8363, 0.5704], ["Ga", 0.5014, 0.0019, 0.5695], ["Ga", 0.6584, 0.331, 0.5708], ["Ga", 0.8327, 0.6662, 0.5661], ["Ga", 0.8359, 0.167, 0.5691], ["N", 0.1665, 0.6713, 0.555], ["N", 0.3361, 0.0088, 0.5568], ["N", 0.1577, 0.1609, 0.5532], ["N", 0.3366, 0.5033, 0.5563], ["N", 0.502, 0.836, 0.5562], ["N", 0.5006, 0.3389, 0.5548], ["N", 0.6676, 0.6707, 0.5555], ["N", 0.8315, 0.9997, 0.5553], ["N", 0.6685, 0.1698, 0.5571], ["N", 0.8303, 0.4951, 0.557], ["N", 0.0002, 0.834, 0.5548], ["N", 0.0086, 0.3368, 0.5582], ["Ga", 0.1664, 0.6672, 0.516], ["Ga", 0.334, 0.0011, 0.5165], ["Ga", 0.1649, 0.1656, 0.5147], ["Ga", 0.3342, 0.5004, 0.5163], ["Ga", 0.5011, 0.834, 0.5166], ["Ga", 0.5011, 0.3349, 0.5158], ["Ga", 0.6662, 0.6676, 0.5162], ["Ga", 0.8327, 0.9994, 0.5162], ["Ga", 0.6669, 0.1674, 0.5169], ["Ga", 0.8325, 0.4983, 0.5167], ["Ga", 0.0004, 0.834, 0.5157], ["Ga", 0.0015, 0.3338, 0.5172], ["N", 0.0, 0.5, 0.5032], ["N", 0.1667, 0.8333, 0.5032], ["N", 0.0, 0.0, 0.5032], ["N", 0.1667, 0.3333, 0.5032], ["N", 0.3333, 0.6667, 0.5032], ["N", 0.3333, 0.1667, 0.5032], ["N", 0.5, 0.5, 0.5032], ["N", 0.6667, 0.8333, 0.5032], ["N", 0.5, 0.0, 0.5032], ["N", 0.6667, 0.3333, 0.5032], ["N", 0.8333, 0.6667, 0.5032], ["N", 0.8333, 0.1667, 0.5032], ["Ga", 0.0, 0.5, 0.4635], ["Ga", 0.1667, 0.8333, 0.4635], ["Ga", 0.0, 0.0, 0.4635], ["Ga", 0.1667, 0.3333, 0.4635], ["Ga", 0.3333, 0.6667, 0.4635], ["Ga", 0.3333, 0.1667, 0.4635], ["Ga", 0.5, 0.5, 0.4635], ["Ga", 0.6667, 0.8333, 0.4635], ["Ga", 0.5, 0.0, 0.4635], ["Ga", 0.6667, 0.3333, 0.4635], ["Ga", 0.8333, 0.6667, 0.4635], ["Ga", 0.8333, 0.1667, 0.4635], ["N", 0.1667, 0.6667, 0.4505], ["N", 0.3333, 1.0, 0.4505], ["N", 0.1667, 0.1667, 0.4505], ["N", 0.3333, 0.5, 0.4505], ["N", 0.5, 0.8333, 0.4505], ["N", 0.5, 0.3333, 0.4505], ["N", 0.6667, 0.6667, 0.4505], ["N", 0.8333, 1.0, 0.4505], ["N", 0.6667, 0.1667, 0.4505], ["N", 0.8333, 0.5, 0.4505], ["N", 0.0, 0.8333, 0.4505], ["N", 1.0, 0.3333, 0.4505], ["Ga", 0.1667, 0.6667, 0.4109], ["Ga", 0.3333, 1.0, 0.4109], ["Ga", 0.1667, 0.1667, 0.4109], ["Ga", 0.3333, 0.5, 0.4109], ["Ga", 0.5, 0.8333, 0.4109], ["Ga", 0.5, 0.3333, 0.4109], ["Ga", 0.6667, 0.6667, 0.4109], ["Ga", 0.8333, 1.0, 0.4109], ["Ga", 0.6667, 0.1667, 0.4109], ["Ga", 0.8333, 0.5, 0.4109], ["Ga", 0.0, 0.8333, 0.4109], ["Ga", 1.0, 0.3333, 0.4109], ["N", 0.0, 0.5, 0.3979], ["N", 0.1667, 0.8333, 0.3979], ["N", 0.0, 0.0, 0.3979], ["N", 0.1667, 0.3333, 0.3979], ["N", 0.3333, 0.6667, 0.3979], ["N", 0.3333, 0.1667, 0.3979], ["N", 0.5, 0.5, 0.3979], ["N", 0.6667, 0.8333, 0.3979], ["N", 0.5, 0.0, 0.3979], ["N", 0.6667, 0.3333, 0.3979], ["N", 0.8333, 0.6667, 0.3979], ["N", 0.8333, 0.1667, 0.3979], ["Ga", 0.0, 0.5, 0.3582], ["Ga", 0.1667, 0.8333, 0.3582], ["Ga", 0.0, 0.0, 0.3582], ["Ga", 0.1667, 0.3333, 0.3582], ["Ga", 0.3333, 0.6667, 0.3582], ["Ga", 0.3333, 0.1667, 0.3582], ["Ga", 0.5, 0.5, 0.3582], ["Ga", 0.6667, 0.8333, 0.3582], ["Ga", 0.5, 0.0, 0.3582], ["Ga", 0.6667, 0.3333, 0.3582], ["Ga", 0.8333, 0.6667, 0.3582], ["Ga", 0.8333, 0.1667, 0.3582], ["N", 0.1667, 0.6667, 0.3452], ["N", 0.3333, 1.0, 0.3452], ["N", 0.1667, 0.1667, 0.3452], ["N", 0.3333, 0.5, 0.3452], ["N", 0.5, 0.8333, 0.3452], ["N", 0.5, 0.3333, 0.3452], ["N", 0.6667, 0.6667, 0.3452], ["N", 0.8333, 1.0, 0.3452], ["N", 0.6667, 0.1667, 0.3452], ["N", 0.8333, 0.5, 0.3452], ["N", 0.0, 0.8333, 0.3452], ["N", 1.0, 0.3333, 0.3452], ["H", 0.3333, 1.0, 0.3245], ["H", 0.1667, 0.1667, 0.3245], ["H", 0.3333, 0.5, 0.3245], ["H", 0.5, 0.8333, 0.3245], ["H", 0.6667, 0.6667, 0.3245], ["H", 0.6667, 0.1667, 0.3245], ["H", 0.8333, 0.5, 0.3245], ["H", 0.0, 0.8333, 0.3245], ["H", 1.0, 0.3333, 0.3245], ["Ga", 0.0005, 0.5026, 0.9997], ["Ga", 0.166, 0.8316, 0.0], ["Ga", 0.9997, 0.9986, 0.9996], ["Ga", 0.1642, 0.3345, 0.0001], ["Ga", 0.3291, 0.6613, 0.9997], ["Ga", 0.3353, 0.1673, 0.001], ["Ga", 0.4965, 0.4926, 0.9969], ["Ga", 0.6631, 0.8239, 0.0001], ["Ga", 0.4986, 0.9979, 0.0064], ["Ga", 0.6703, 0.3323, 0.999], ["Ga", 0.8367, 0.6676, 0.9995], ["Ga", 0.8343, 0.1634, 0.9995], ["N", 0.1681, 0.6671, 0.0137], ["N", 0.3326, 0.9991, 0.0136], ["N", 0.167, 0.1675, 0.0126], ["N", 0.3347, 0.4973, 0.0128], ["N", 0.4971, 0.8297, 0.0129], ["N", 0.5049, 0.3333, 0.0125], ["N", 0.665, 0.6578, 0.0125], ["N", 0.8291, 0.9938, 0.0125], ["N", 0.6677, 0.1641, 0.0129], ["N", 0.8331, 0.499, 0.0128], ["N", 0.0021, 0.836, 0.0134], ["N", 0.9962, 0.3329, 0.0133], ["Ga", 0.1667, 0.6665, 0.0526], ["Ga", 0.3314, 0.9996, 0.0534], ["Ga", 0.1662, 0.167, 0.0522], ["Ga", 0.334, 0.4992, 0.0521], ["Ga", 0.4994, 0.831, 0.053], ["Ga", 0.5016, 0.3349, 0.052], ["Ga", 0.6663, 0.6641, 0.0519], ["Ga", 0.8329, 0.999, 0.0521], ["Ga", 0.6688, 0.1684, 0.053], ["Ga", 0.8337, 0.5004, 0.0521], ["Ga", 0.9999, 0.8337, 0.0525], ["Ga", 0.9998, 0.334, 0.0524], ["N", 0.0, 0.5, 0.0656], ["N", 0.1667, 0.8333, 0.0656], ["N", 0.0, 0.0, 0.0656], ["N", 0.1667, 0.3333, 0.0656], ["N", 0.3333, 0.6667, 0.0656], ["N", 0.3333, 0.1667, 0.0656], ["N", 0.5, 0.5, 0.0656], ["N", 0.6667, 0.8333, 0.0656], ["N", 0.5, 0.0, 0.0656], ["N", 0.6667, 0.3333, 0.0656], ["N", 0.8333, 0.6667, 0.0656], ["N", 0.8333, 0.1667, 0.0656], ["Ga", 0.0, 0.5, 0.1053], ["Ga", 0.1667, 0.8333, 0.1053], ["Ga", 0.0, 0.0, 0.1053], ["Ga", 0.1667, 0.3333, 0.1053], ["Ga", 0.3333, 0.6667, 0.1053], ["Ga", 0.3333, 0.1667, 0.1053], ["Ga", 0.5, 0.5, 0.1053], ["Ga", 0.6667, 0.8333, 0.1053], ["Ga", 0.5, 0.0, 0.1053], ["Ga", 0.6667, 0.3333, 0.1053], ["Ga", 0.8333, 0.6667, 0.1053], ["Ga", 0.8333, 0.1667, 0.1053], ["N", 0.1667, 0.6667, 0.1183], ["N", 0.3333, 1.0, 0.1183], ["N", 0.1667, 0.1667, 0.1183], ["N", 0.3333, 0.5, 0.1183], ["N", 0.5, 0.8333, 0.1183], ["N", 0.5, 0.3333, 0.1183], ["N", 0.6667, 0.6667, 0.1183], ["N", 0.8333, 1.0, 0.1183], ["N", 0.6667, 0.1667, 0.1183], ["N", 0.8333, 0.5, 0.1183], ["N", 0.0, 0.8333, 0.1183], ["N", 1.0, 0.3333, 0.1183], ["Ga", 0.1667, 0.6667, 0.158], ["Ga", 0.3333, 1.0, 0.158], ["Ga", 0.1667, 0.1667, 0.158], ["Ga", 0.3333, 0.5, 0.158], ["Ga", 0.5, 0.8333, 0.158], ["Ga", 0.5, 0.3333, 0.158], ["Ga", 0.6667, 0.6667, 0.158], ["Ga", 0.8333, 1.0, 0.158], ["Ga", 0.6667, 0.1667, 0.158], ["Ga", 0.8333, 0.5, 0.158], ["Ga", 0.0, 0.8333, 0.158], ["Ga", 1.0, 0.3333, 0.158], ["N", 0.0, 0.5, 0.1709], ["N", 0.1667, 0.8333, 0.1709], ["N", 0.0, 0.0, 0.1709], ["N", 0.1667, 0.3333, 0.1709], ["N", 0.3333, 0.6667, 0.1709], ["N", 0.3333, 0.1667, 0.1709], ["N", 0.5, 0.5, 0.1709], ["N", 0.6667, 0.8333, 0.1709], ["N", 0.5, 0.0, 0.1709], ["N", 0.6667, 0.3333, 0.1709], ["N", 0.8333, 0.6667, 0.1709], ["N", 0.8333, 0.1667, 0.1709], ["Ga", 0.0, 0.5, 0.2106], ["Ga", 0.1667, 0.8333, 0.2106], ["Ga", 0.0, 0.0, 0.2106], ["Ga", 0.1667, 0.3333, 0.2106], ["Ga", 0.3333, 0.6667, 0.2106], ["Ga", 0.3333, 0.1667, 0.2106], ["Ga", 0.5, 0.5, 0.2106], ["Ga", 0.6667, 0.8333, 0.2106], ["Ga", 0.5, 0.0, 0.2106], ["Ga", 0.6667, 0.3333, 0.2106], ["Ga", 0.8333, 0.6667, 0.2106], ["Ga", 0.8333, 0.1667, 0.2106], ["N", 0.1667, 0.6667, 0.2236], ["N", 0.3333, 1.0, 0.2236], ["N", 0.1667, 0.1667, 0.2236], ["N", 0.3333, 0.5, 0.2236], ["N", 0.5, 0.8333, 0.2236], ["N", 0.5, 0.3333, 0.2236], ["N", 0.6667, 0.6667, 0.2236], ["N", 0.8333, 1.0, 0.2236], ["N", 0.6667, 0.1667, 0.2236], ["N", 0.8333, 0.5, 0.2236], ["N", 0.0, 0.8333, 0.2236], ["N", 1.0, 0.3333, 0.2236], ["H", 0.3333, 1.0, 0.2443], ["H", 0.1667, 0.1667, 0.2443], ["H", 0.3333, 0.5, 0.2443], ["H", 0.5, 0.8333, 0.2443], ["H", 0.6667, 0.6667, 0.2443], ["H", 0.6667, 0.1667, 0.2443], ["H", 0.8333, 0.5, 0.2443], ["H", 0.0, 0.8333, 0.2443], ["H", 1.0, 0.3333, 0.2443], ["O", 0.2807, 0.791, 0.6492], ["Nb", 0.4954, 0.6449, 0.9379], ["O", 0.6083, 0.7576, 0.966], ["O", 0.8485, 0.2861, 0.7819], ["O", 0.6213, 0.9028, 0.8694], ["Nb", 0.8725, 0.5522, 0.6709], ["O", 0.4021, 0.9007, 0.8056], ["O", 0.3541, 0.1129, 0.9135], ["Nb", 0.7703, 0.268, 0.9327], ["O", 0.939, 0.0517, 0.7743], ["O", 0.911, 0.9939, 0.8561], ["O", 0.0108, 0.7315, 0.6522], ["Nb", 0.395, 0.9761, 0.6376], ["O", 0.2977, 0.2834, 0.5961], ["Nb", 0.6736, 0.2518, 0.8603], ["O", 0.136, 0.6405, 0.9193], ["O", 0.9005, 0.7589, 0.7506], ["La", 0.3621, 0.0886, 0.8151], ["Nb", 0.9998, 0.1653, 0.9413], ["O", 0.9009, 0.2515, 0.6896], ["O", 0.8379, 0.1409, 0.6055], ["O", 0.5341, 0.5264, 0.6073], ["O", 0.8326, 0.2303, 0.8679], ["Nb", 0.8503, 0.0315, 0.6329], ["O", 0.4658, 0.5607, 0.8562], ["O", 0.5945, 0.3104, 0.6066], ["Nb", 0.7113, 0.5391, 0.8948], ["O", 0.4579, 0.4544, 0.9593], ["O", 0.4437, 0.3735, 0.656], ["O", 0.2025, 0.3757, 0.6929], ["O", 0.1276, 0.3386, 0.9638], ["Nb", 0.0719, 0.3432, 0.6692], ["O", 0.3674, 0.4904, 0.7434], ["Nb", 0.0233, 0.7108, 0.9403], ["O", 0.6967, 0.3127, 0.9627], ["O", 0.4722, 0.3796, 0.8991], ["Nb", 0.7068, 0.1788, 0.6834], ["O", 0.3927, 0.2873, 0.8399], ["O", 0.7385, 0.0425, 0.6589], ["O", 0.974, 0.3434, 0.925], ["Nb", 0.5344, 0.9412, 0.895], ["O", 0.3344, 0.1066, 0.6313], ["La", 0.4604, 0.5106, 0.6976], ["O", 0.4988, 0.7958, 0.9199], ["Nb", 0.8563, 0.1321, 0.7964], ["O", 0.6858, 0.8368, 0.6078], ["O", 0.8663, 0.5856, 0.9156], ["O", 0.4901, 0.9839, 0.6066], ["Nb", 0.6864, 0.2353, 0.7584], ["O", 0.0208, 0.5394, 0.9633], ["O", 0.1962, 0.2279, 0.9266], ["O", 0.3626, 0.1751, 0.9648], ["O", 0.0192, 0.5362, 0.6065], ["O", 0.6683, 0.0484, 0.7676], ["O", 0.8804, 0.6936, 0.9637], ["Nb", 0.5125, 0.6345, 0.7596], ["O", 0.9999, 0.9952, 0.6055], ["O", 0.5196, 0.097, 0.8762], ["Nb", 0.5362, 0.8852, 0.7885], ["O", 0.0825, 0.8546, 0.9119], ["O", 0.8917, 0.6085, 0.7042], ["O", 0.7063, 0.9765, 0.814], ["O", 0.6307, 0.6908, 0.7291], ["O", 0.7415, 0.3472, 0.669], ["Nb", 0.7407, 0.5732, 0.7405], ["Nb", 0.1594, 0.511, 0.9374], ["O", 0.9722, 0.213, 0.825], ["O", 0.1655, 0.2926, 0.8688], ["O", 0.6238, 0.624, 0.9177], ["O", 0.6567, 0.083, 0.9218], ["O", 0.8485, 0.8552, 0.6452], ["O", 0.2236, 0.998, 0.8572], ["O", 0.3331, 0.8484, 0.8895], ["Nb", 0.1709, 0.6084, 0.6306], ["O", 0.4645, 0.7821, 0.7558], ["La", 0.6955, 0.7734, 0.841], ["O", 0.0274, 0.5053, 0.6638], ["Nb", 0.9672, 0.1656, 0.8663], ["O", 0.5281, 0.203, 0.7729], ["O", 0.1981, 0.4595, 0.6391], ["Nb", 0.6546, 0.6781, 0.6336], ["O", 0.7039, 0.3321, 0.906], ["O", 0.1563, 0.9721, 0.7872], ["O", 0.1712, 0.8354, 0.9634], ["O", 0.1557, 0.8509, 0.6053], ["Nb", 0.9726, 0.8958, 0.779], ["Nb", 0.3683, 0.3825, 0.8666], ["O", 0.5386, 0.6789, 0.6577], ["O", 0.8444, 0.6857, 0.6037], ["Nb", 0.4378, 0.3087, 0.6231], ["O", 0.5181, 0.0627, 0.6652], ["O", 0.7859, 0.6877, 0.8732], ["O", 0.998, 0.0272, 0.9628], ["O", 0.0169, 0.1711, 0.6496], ["O", 0.6559, 0.1706, 0.7188], ["O", 0.3153, 0.63, 0.9631], ["O", 0.782, 0.4321, 0.75], ["O", 0.6271, 0.5466, 0.7703], ["O", 0.6199, 0.1988, 0.8261], ["O", 0.6834, 0.4267, 0.8612], ["Nb", 0.3717, 0.2713, 0.9336], ["Nb", 0.9897, 0.8254, 0.6229], ["O", 0.3098, 0.5121, 0.9188], ["O", 0.5465, 0.7181, 0.7981], ["O", 0.8716, 0.808, 0.808], ["O", 0.9394, 0.1072, 0.9062], ["O", 0.8413, 0.1579, 0.9623], ["Nb", 0.247, 0.9564, 0.8913], ["O", 0.3079, 0.6677, 0.6041], ["O", 0.7301, 0.5832, 0.6539], ["O", 0.6179, 0.461, 0.7128]]}, "definitions": "The barrier for holes is the channel's valence edge less the insulator's, and that for electrons is the insulator's conduction edge less the channel's. By our own rule, the glass's valence edge passes over one filled level for every 20 anions, which in oxides usually puts it 0.2 to 0.7 eV under the highest, and with nitrogen can put it further. Its conduction edge passes over up to as many empty levels that are spread over fewer than ten atoms.", "run_times": ["r²SCAN and HSE06 on the channel's crystal (4 atoms): 11 s on 16 vCPUs (Intel Xeon).", "melt, quench and vibrations of the glass with PET-MAD, 6 runs (102 atoms): 761 to 2,335 s each on 4 vCPUs (AMD EPYC, Intel Xeon).", "r²SCAN relaxation of the glass in the DFT code, 6 runs (102 atoms): 216 to 1,239 s each on 16 vCPUs (AMD EPYC, Intel Xeon).", "levels of the glass in the DFT code, once with HSE06 and twice with dielectric-dependent PBE0, 6 runs (102 atoms): 311 to 1,180 s each on 16 vCPUs (AMD EPYC, Intel Xeon).", "melt and quench of the insulator on the channel with PET-MAD, 10 runs (279 atoms): 1,283 to 3,893 s each on 16 vCPUs (AMD EPYC).", "r²SCAN relaxation of the stack in the DFT code, 10 runs (369 atoms): 440 to 789 s each on 16 vCPUs (AMD EPYC, Intel Xeon)."]}